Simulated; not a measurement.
{"formula": "Bi3Al5O12", "space_group": "Ia-3d", "property": "point defect", "of": {"defect": "interstitial O"}, "method": {"name": "r²SCAN supercell at one k-point, searched from several starting structures in PBEsol, corrected for its size, and set against HSE06's band edges", "program": "VASP 6.6.1, with our DFT code for the band edges and the permittivity, and pydefect 0.10.1 for the correction"}, "notes": ["Only its likeliest places were calculated, so a lower one may have been missed. Only the nearest neighbours are listed, so longer bonds may be left out. In such a compound of Bi, HSE06's gap may be too wide as well as too narrow, and the levels' depths err with it. The edges' error also passes into the formation energies of charged states, and of those with a shallow or localised carrier.", "The remaining notes are on the crystal's structure and ground state.", "With spin–orbit coupling a gap in r²SCAN is usually too narrow, so it needn't be nearer the real one than the gap without."], "caution": "Some of these results are doubtful; see the notes after them.", "values": {"host_band_gap_eV": 4.36, "stable_charges": null, "transition_levels": [{"charges": "0/-2", "above_valence_band_eV": 1.37, "below_conduction_band_eV": 2.99}], "formation_energy_with_fermi_level_at_valence_band_top_eV": {"0": 3.08, "-2": 5.83}, "formation_energy_with_fermi_level_in_mid_gap_eV": 1.46, "growth_for_these_energies": {"favours_the_defect": "most", "chemical_potentials_from_elements_at_0_K_eV": {"O": -1.1}, "in_equilibrium_with": ["the phases into which the crystal would decompose, in its place", "O₂ gas at 1000 K and 1 bar"]}, "opposite_growth": {"chemical_potentials_from_elements_at_0_K_eV": {"O": -2.14}, "in_equilibrium_with": ["the phases into which the crystal would decompose, in its place", "elemental Bi", "solid Bi₂O₃ from the Materials Project"], "adds_to_formation_energy_eV": 1.04}}, "structure": {"cell": {"a": 12.269}, "sites": [["Bi", "24c", 0.125, 0, 0.25], ["Al", "16a", 0, 0, 0], ["Al", "24d", 0.375, 0, 0.25], ["O", "96h", 0.0343, 0.0464, 0.6468]], "relaxed_in": "r²SCAN", "starting_structure": "a calculated one from the Alexandria database"}, "ground_state": {"method": "r²SCAN", "program": "our DFT code", "energy_above_hull_meV_per_atom": 59, "magnetic_order": "none"}, "notes_on_the_results": {"notes": ["Charges from +2 to −2 were calculated, in a supercell of 80 atoms whose images lie 10.6 Å apart. There, at one mean-value k-point, away from Γ, VASP relaxed 18 defect structures with PBEsol, and then, with r²SCAN, the best at each charge that the defect held. A relaxation stops, often at its first step in the second functional, once it is predicted to gain under 4 meV more in the first or 8 meV in the second, and that gain is counted. One that runs out of steps may have up to 50 meV left. The size correction (after Kumagai and Oba) uses a static permittivity of 35.", "Aligned by the mean electrostatic potential, HSE06's valence-band top lies 0.57 eV below r²SCAN's, and its conduction-band bottom 0.14 eV above r²SCAN's, whose gap is 3.65 eV with the supercell's settings. These values leave out spin–orbit coupling, which narrows the ground state's gap by 0.53 eV. Unless it is said below, a deep level stays put while those edges move, so its depth changes by that edge's shift.", "The level (0/−2) takes more than one electron at once, but there the charge −1 lies 0.00 eV higher with its hole self-trapped (and its self-interaction taken out), so near that a negative U isn't shown.", "At a charge of −2, it has 2 Al at 1.81 Å and 2 Bi at 2.30 Å. At a charge of 0, it has 1 O at 1.52 Å.", "These energies put the crystal 59 meV per atom above its competing phases of other formulas, so it is taken as level with them, which narrows the chemical potentials' range or fixes them. From its element at 0 K, whatever else that would form, it costs 1.10 eV less.", "The following capture's numbers are only for information, and aren't settled, since one of its two states is never stable. At a charge of −1 the defect can capture an electron from the conduction-band bottom, which frees 2.99 eV. The atoms then move, by 5.4 amu^½ Å in mass-weighted distance, and give 1.41 eV to phonons, so the emission peaks at 1.59 eV. Of that relaxation, 0.34 eV is the correction for the cell's size, mostly for the ions' polarisation beyond it. The motion and its forces are only those within the cell. By the forces that set off that motion, the phonons' mean energy is 66 meV, and so the Huang–Rhys factor is 21. That makes the band 0.72 eV wide at half its height in the cold, and 0.78 eV at 300 K. The two states' parabolas cross 0.45 eV up, which is the classical barrier to capture without light. Any error in HSE06's gap passes into these energies. This capture is at the level (−1/−2), 1.37 eV above the valence-band top and 2.99 eV below the conduction-band bottom. That isn't among the levels above, since the state at a charge of −1 misses being stable by 0.00 eV where it comes nearest. In that state the hole traps itself. It is shared by two O, which close from 2.28 to 2.13 Å and hold 55% and 23% of its orbital.", "At a charge of +2, r²SCAN's own state would be stable. It is left out, since this method can't put a further hole's energy on the same footing as the trapped first one's, so the defect may well turn positive.", "These further numbers aren't settled. A state at a charge of +2 isn't counted, since this method can't put a further, loosely held hole on the same footing as the trapped first one. If it is counted, then by r²SCAN's own states, at +2, +1, 0, −1 and −2, without the trapped one, (+2/0) lies 0.47 eV above the valence-band top.", "A separate search, for the crystal's doping limits, found this defect lower, with a formation energy at the valence-band top of 9.47 eV at a charge of −3. So which charges are stable isn't settled, nor is any level or energy that this undercuts.", "These numbers aren't settled, and are only for information. The charges that came out stable are 0 and −2.", "With the Fermi level at the valence-band top, the formation energy is 4.46 eV at a charge of −1. By these runs that charge is never stable.", "O₂ is taken as no richer than at 1000 K and 1 bar, and all else is at 0 K. With the Fermi level less than 1.45 eV below the conduction-band bottom its energy is below zero, so it would form until it had pushed the Fermi level back. No growth is in equilibrium with so unstable a crystal. Its own atoms' chemical potentials are on average 0.06 eV higher than those that are used, and one element's may be many times that, which would shift the formation energies, but not the levels.", "The remaining notes are on the crystal's structure and ground state.", "The ground state's band edges weren't searched for again with spin–orbit coupling, so its gap with that may be too wide.", "Without spin–orbit coupling, a wide gap in r²SCAN of an oxide of Bi is typically within about 10% of the measured edge of absorption."], "on_the_method": {"known_error": "This sort of defect wasn't checked systematically, but donors' levels deeper than 0.1 eV were 0.4 eV from measured ones on average, and anion vacancies' 0.6 eV; formation energies were 0.5 eV off for Schottky and Frenkel pairs, nearly all in halides, and a like calculation of neutral oxygen vacancies was 0.8 eV off."}}, "run_times": {"this_property": ["Our DFT code, r²SCAN single point (80 atoms, 3×3×3 k-mesh): 10 s on 16 vCPUs (AMD EPYC).", "Our DFT code, HSE06 single point (80 atoms, 2×2×2 k-mesh): 2.2 min on 32 vCPUs (AMD EPYC).", "Our DFT code, r²SCAN single point with band energies (80 atoms, 3×3×3 k-mesh, bands at 4 k-points): 12 s on 16 vCPUs (AMD EPYC).", "Our DFT code, r²SCAN DFPT Γ-point phonons, permittivity and Born charges with their ground state (80 atoms, 3×3×3 k-mesh, further k-points of its own for the field's response): 4.6 min on 16 vCPUs (AMD EPYC).", "pydefect, finite-size charge corrections, 23 runs: 2 to 3 s each on 4 vCPUs, summing to 50 s.", "Its runs, timed or not, include those on the perfect crystal, and any on an element, but not those behind its hull of competing phases."]}}